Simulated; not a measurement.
{"formula": "La3Si2O8Cl", "space_group": "C2/c", "property": "effective masses", "method": {"name": "r²SCAN without spin–orbit coupling or phonons, as the bare bands' conductivity masses, averaged over each edge's carriers at 300 K", "program": "The DFT code and BoltzTraP2 26.3.1"}, "notes": ["A carrier's mass is the harmonic mean over directions.", "The distance to the next band is the least at one k-point, among the states within 0.1 eV of the edge.", "A density-of-states mass gives the effective density of states at 300 K, and can lie under the conductivity mass where a band isn't parabolic.", "Values are capped at 50 mₑ. A heavier mass is only rough, and the interpolation's noise can make it far too light.", "Coordinates of k are in the reciprocal axes of the conventional cell.", "The remaining notes are on the crystal's structure and ground state.", "The gap in r²SCAN is typically 20 to 30% too narrow, by our tests."], "caution": "Some of these results are doubtful; see the notes after them.", "values": {"electron_mass_mₑ": "over 50", "electron_masses_by_direction_mₑ": {"along b": 24, "normal to the ab plane": "over 50", "along a": "over 50"}, "electron_density_of_states_mass_mₑ": 40, "effective_density_of_conduction_states_at_300_K_per_cm3": 6.4e+21, "conduction_bottom_at": "near k = (0, 0.5, 0)", "distance_to_the_next_conduction_band_eV": 0.0, "hole_mass_mₑ": 4.7, "hole_masses_by_direction_mₑ": {"at 19° from the normal to the ab plane": 3.2, "along b": 4.9, "at 19° from a": 8.3}, "hole_density_of_states_mass_mₑ": 7.5, "effective_density_of_valence_states_at_300_K_per_cm3": 5.2e+20, "valence_top_at": "Γ", "distance_to_the_next_valence_band_eV": 0.0}, "structure": {"cell": {"a": 14.547, "b": 6.53, "c": 8.855, "beta": 98.39}, "sites": [["La", "4e", 0, 0.0676, 0.25], ["La", "8f", 0.1849, 0.3963, 0.67], ["Si", "8f", 0.1583, 0.0557, 0.0265], ["O", "8f", 0.0789, 0.1209, 0.5323], ["O", "8f", 0.145, 0.2354, 0.1467], ["O", "8f", 0.1545, 0.1175, 0.8486], ["O", "8f", 0.2412, 0.4435, 0.4187], ["Cl", "4e", 0, 0.5257, 0.25]], "relaxed_in": "r²SCAN", "starting_structure": "a measured one from the Crystallography Open Database"}, "ground_state": {"method": "r²SCAN", "program": "dft", "energy_above_hull_meV_per_atom": 0, "magnetic_order": "none"}, "notes_on_the_results": {"notes": ["Electrons, whose edge lies at a point near k = (0, 0.5, 0): 23.8 mₑ along b, 110 normal to the ab plane and 480 along a, with a harmonic mean of 56. Their density-of-states mass, with all bands and valleys, is 40.2 mₑ. Two bands meet at the edge.", "HSE06 puts the conduction bottom at Γ, so the electrons' masses may differ from these."], "on_the_method": {"known_error": "We have no test on bands as narrow as its electrons' and holes', whose masses depend strongly on the functional, and whose real carriers often hop as small polarons."}}, "run_times": {"this_property": ["r²SCAN single point with band energies, 5 runs (28 atoms, 30 k-points): from 16 s (bands at 50 k-points) to 68 s (bands at 320 k-points) on 16 vCPUs (AMD EPYC), summing to 3.8 min.", "r²SCAN single point with band energies (28 atoms, 30 k-points, bands at 1 k-point): 15 s on 4 vCPUs (AMD EPYC).", "BoltzTraP2, band interpolation and Boltzmann transport (28 atoms, 33 bands, 486 irreducible k-points): 15 s on 4 vCPUs (AMD EPYC).", "Together these used 63 vCPU-minutes."]}}